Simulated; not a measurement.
{"fragment": "Zr(CH3O)(MeCp)2", "formula": "ZrC13H17O", "abbreviations": {"MeCp": "methylcyclopentadienyl, C6H7"}, "face": "D0₂₃-ZrAl₃(110)", "about": "Part of a network of reactions for the thermal atomic layer deposition of ZrAl3 on itself. The slab was cut from the crystal at rev-vdW-DF2's lattice (a = 4.007, c = 17.296 Å), and is 8.6 Å thick, with its lowest 57% of atoms held and Al outermost. In rev-vdW-DF2 it had the lowest surface energy of 26 endings of 5 low-index faces that aren't polar, each in its smallest cell, at chemical potentials midway between those of the film's equilibria with its two neighbouring solids. In rev-vdW-DF2's tests of this slab with Cl, CO and an adatom, a finer k-mesh than the energies' moved an energy of adsorption by up to 0.03 eV (1.9%), a wider cell (where the site was the same) by 0.01 eV (0.7%), and more held layers by 0.05 eV (3.6%), where the percentages are of those energies' mean size. The film is taken to be this form of the crystal, though it may grow in another, or be amorphous.", "method": "Plane-wave PAW DFT. rev-vdW-DF2 made the structures and vibrations, from starts that learned potentials proposed, and r²SCAN+rVV10, optB88-vdW and RPBE are single points on those structures. optB88-vdW is close kin to rev-vdW-DF2, so their agreement shows little, and RPBE has no dispersion, so it binds large fragments too weakly. A star marks what is adsorbed. Each fragment is alone in its cell on a clean face, where a film that grows is crowded and rough. Energies are electronic, with no zero-point energy unless they say so. The slab is Al110Zr30, with its lowest 80 atoms held, in a cell of 2.45 nm² by 27.5 Å, with a dipole correction. Its k-mesh is 2×2 shifted for structures and 2×2 shifted for energies, which are extrapolated from a Gaussian smearing of 0.2 eV. Each energy had a search for lower electronic states. rev-vdW-DF2's also tested for a magnet, and the other methods have spin only where it found one. Free molecules and solids were relaxed in rev-vdW-DF2 too, in cells and meshes of their own, and each method has one cutoff for them and the slab. Atoms count as bonded within 1.22 times the sum of their covalent radii plus 0.1 Å, and hollows of different stacking aren't told apart. Wavenumbers are with the slab held still, so by the reduced mass the stretch of a bond to one of its atoms is too low, by up to about half where that atom is much the lighter.", "search": "The learned potential PET-MAD relaxed 112 starts, which were made by docking it at random sites. It then tried 96 changes to the lowest. Another learned potential relaxed 144 more starts. DFT relaxed 4 of the proposed structures.", "known_errors": ["Against 9 binding energies of H, O and small molecules on Ru, Rh and Ir, derived from measurements, the mean absolute error was 0.33 eV (29% of the mean size) in rev-vdW-DF2, 0.49 (43%) in r²SCAN+rVV10, 0.33 (29%) in optB88-vdW and 0.29 (25%) in RPBE. In rev-vdW-DF2, all of them were too strong. RPBE's error is mostly that of NH₃ and two alkanes, which it binds too weakly or not at all. In rev-vdW-DF2, 7 differences between them of over 0.2 eV (0.61 on average) were 25% off, and 100% had the right sign. So rev-vdW-DF2 missed our pass mark (0.2 eV and 25%, with differences under 50% off and 85% right in sign). Trends between faces are barely tested. No measured case had a halogen, a precursor or a large ligand, or was on Mo or a compound.", "In all 26 whole reactions that were checked against tabulated enthalpies (of metal halides, carbonyls and RuO₄), all four methods put the way from the gaseous precursor to the film too far uphill, by a mean 1.6 to 1.9 eV a molecule (47% to 57% of the mean size). Their spread doesn't show this error, and how it's shared among the steps is unknown.", "A random 75 early fragments were searched again, about three times as hard and from another seed. In rev-vdW-DF2 that found a state over 0.1 eV lower (3% of a mean formation energy) in 6 of them, by at most 0.8 eV. The larger ones among them had had about 50 to 65 starts on PET-MAD, where later ones have 112."], "first_starts_that_became_something_else_on_PET-MAD": {"Zr(cyclo[C(CH3)(OCH3)CHCHCHCH])(MeCp)*": 2, "Zr(cyclo[C(CH3)CHCHCHCHO(CH3)])(MeCp)*": 1, "Zr(CH3CCHCHCHCHOCH3)(MeCp)*": 1}, "formation_energy_eV": {"reaction": "Zr(solid) + 13 CH4(g) + H2O(g) → Zr(CH3O)(MeCp)2* + 18.5 H2(g)", "rev-vdW-DF2": 8.87, "r²SCAN+rVV10": 10.29, "optB88-vdW": 8.52, "RPBE": 12.51, "range": "3.99 eV, 40% of their mean size (1.77 eV without RPBE)", "signs": "agree"}, "in_rev-vdW-DF2": {"bonded": "Zr to 2 Al; O to 1 Al", "bonds_to_the_slab_Å": {"Zr1–Al(s)": [2.93, 3.33], "O32–Al(s)": [1.9]}, "own_bonds_Å": {"Zr1–C6": 2.55, "C2–C6": 1.5, "Zr1–C7": 2.51, "C6–C7": 1.43, "Zr1–C9": 2.49, "C7–C9": 1.42, "Zr1–C11": 2.49, "C9–C11": 1.42, "Zr1–C13": 2.52, "C6–C13": 1.42, "C11–C13": 1.42, "Zr1–C19": 2.56, "C15–C19": 1.5, "Zr1–C20": 2.53, "C19–C20": 1.42, "Zr1–C22": 2.51, "C20–C22": 1.43, "Zr1–C24": 2.48, "C22–C24": 1.42, "Zr1–C26": 2.48, "C19–C26": 1.42, "C24–C26": 1.43, "Zr1–O32": 2.15, "C28–O32": 1.43}, "bader_charge_e": -0.22, "bader_charges_e": {"Zr1": 1.73, "C2": 0.04, "C6": -0.12, "C7": -0.18, "C9": -0.16, "C11": -0.17, "C13": -0.15, "C15": 0.03, "C19": -0.1, "C20": -0.17, "C22": -0.16, "C24": -0.16, "C26": -0.18, "C28": 0.47, "O32": -1.35}, "work_function_eV": {"clean": 4.21, "with_it": 3.57}, "largest_move_of_a_slab_atom_Å": 0.24, "poses_and_their_eV_above_it_on_the_structures_mesh": [["Zr to 2 Al; O to 1 Al", 0.0], ["Zr to 2 Al; O to 1 Al", 0.04], ["Zr to 3 Al and 1 Zr; O to 1 Al", 0.56]], "structure_Å": "Zr1 0.00 0.00 2.94; C2 3.39 -0.70 3.95; H3 3.43 -1.33 3.05; H4 3.20 -1.35 4.82; H5 4.39 -0.26 4.09; C6 2.36 0.38 3.83; C7 2.18 1.22 2.70; H8 2.76 1.17 1.78; C9 1.18 2.19 3.01; H10 0.82 2.97 2.33; C11 0.72 1.94 4.33; H12 -0.03 2.51 4.87; C13 1.45 0.83 4.83; H14 1.34 0.39 5.82; C15 -3.38 -0.99 3.64; H16 -3.56 -0.20 4.37; H17 -4.06 -1.82 3.88; H18 -3.66 -0.62 2.64; C19 -1.96 -1.47 3.67; C20 -1.29 -2.15 2.63; H21 -1.72 -2.37 1.65; C22 0.02 -2.51 3.07; H23 0.75 -3.07 2.49; C24 0.17 -2.01 4.39; H25 1.05 -2.13 5.02; C26 -1.04 -1.34 4.75; H27 -1.25 -0.88 5.71; C28 -2.31 2.18 2.83; H29 -2.27 1.97 3.91; H30 -3.38 2.18 2.52; H31 -1.88 3.17 2.61; O32 -1.61 1.15 2.11; Al(s) 0.88 -0.62 0.22; Al(s) -1.65 0.98 0.23"}, "doubts": ["Some of these results are doubtful; see the notes after them."], "notes_on_the_results": {"doubts": ["In DFT 1 of its 4 starts didn't stay whole, and the lowest of those became Zr(CH3O)(MeCp)* + (MeCp)*, so this minimum may be a high and short-lived one, whose energy is no guide to how strongly the face binds it."]}, "run_times": ["a search for a fragment's poses with the learned potential PET-MAD (172 atoms): 2,653 s on 16 vCPUs (Intel Xeon).", "relaxations with a learned potential, and not DFT (172 atoms): 54 s on one shared H100.", "rev-vdW-DF2 relaxation of a slab, 5 runs (140 to 172 atoms): 65 to 2,170 s each on 16 vCPUs (AMD EPYC, Intel Xeon).", "rev-vdW-DF2 single point on a slab, with a search for lower electronic states, 3 runs (140 to 172 atoms): 54 to 518 s each on 16 vCPUs (AMD EPYC).", "r²SCAN+rVV10 single point on a slab, with a search for lower electronic states, 2 runs (140 to 172 atoms): 318 to 397 s each on 16 vCPUs (Intel Xeon).", "optB88-vdW single point on a slab, with a search for lower electronic states, 2 runs (140 to 172 atoms): 79 to 87 s each on 16 vCPUs (AMD EPYC, Intel Xeon).", "RPBE single point on a slab, with a search for lower electronic states, 2 runs (140 to 172 atoms): 33 to 88 s each on 16 vCPUs (AMD EPYC).", "rev-vdW-DF2 force constants of an adsorbate by finite differences in the DFT code, 6 runs (172 atoms): 1,148 to 1,930 s each on 16 vCPUs (AMD EPYC, Intel Xeon)."]}